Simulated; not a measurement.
{"formula": "HgCdS2", "space_group": "Pmn2_1", "property": "surface energy and band edges", "of": {"face": "(1 1 0)", "termination": "HgCdS2, with HgCdS2 at 1.20 Å beneath it as cut"}, "method": {"name": "r²SCAN+rVV10 on a slab", "program": "dft"}, "notes": ["The cut breaks 3.6 Cd–S (2.53 Å) and 3.6 Hg–S (2.55 Å) bonds per nm², for the two new faces together.", "The slab is bare and stoichiometric. A learned potential (PET-OMat) chose its cut and starting positions, from which r²SCAN+rVV10 relaxed it.", "The values leave out spin–orbit coupling.", "The remaining notes are on the crystal's structure and ground state.", "Without spin–orbit coupling, a narrow gap in r²SCAN+rVV10 of a compound of Sb, Te, Hg or Tl can be too wide as well as too narrow."], "caution": "Some of these results are doubtful; see the notes after them.", "values": {"surface_energy_J_per_m2": null, "ionisation_energy_eV": null, "electron_affinity_eV": null}, "structure": {"cell": {"a": 4.162, "b": 7.18, "c": 6.78}, "sites": [["Hg", "2a", 0, 0.0849, 0], ["Cd", "2a", 0, 0.4174, 0.4981], ["S", "2a", 0, 0.0846, 0.6222], ["S", "2a", 0, 0.4207, 0.1242]], "relaxed_in": "r²SCAN+rVV10", "starting_structure": "a calculated one from the Alexandria database", "slab": {"atoms": 24, "thickness_A": 10.8, "surface_cell": {"a": 6.78, "b": 8.3, "gamma": 90.0}}}, "ground_state": {"method": "r²SCAN+rVV10", "program": "dft", "energy_above_hull_meV_per_atom": 25, "magnetic_order": "none"}, "notes_on_the_results": {"notes": ["More than 3.5 Å below the face, neighbouring atoms move 0.7 Å against each other as the slab relaxes, so it may no longer be a piece of this crystal. So its figures are unreliable, and none is given as a value."], "on_the_method": {"known_error": "None applies, since it gives no value."}}, "run_times": {"this_property": ["The learned potential PET-OMat, first guess at the structure, which DFT may not use (8 atoms): 15 s on 4 vCPUs (AMD EPYC).", "The learned potential PET-OMat, screening and relaxations of candidate slabs, 4 runs (at most 128 atoms): from 23 s (1 face) to 2.9 min (13 faces) on 16 vCPUs (Intel Xeon), summing to 4.4 min.", "r²SCAN+rVV10 relaxation in a fixed cell, 7 runs (cell with vacuum): from 19 s (16 atoms, 24 k-points, 4 steps) to 68 s (48 atoms, 12 k-points, 5 steps) on 16 vCPUs (AMD EPYC), summing to 5.4 min.", "r²SCAN+rVV10 single point, 11 runs: from 12 s (16 atoms, 100 k-points) to 68 s (48 atoms, 20 k-points, cell with vacuum) on 16 vCPUs (AMD EPYC), summing to 6.1 min.", "r²SCAN+rVV10 single point, 5 runs: from 19 s (8 atoms, 175 k-points) to 41 s (24 atoms, 9 k-points, cell with vacuum) on 4 vCPUs (AMD EPYC), summing to 2.3 min.", "r²SCAN+rVV10 single point with band energies, 3 runs (cell with vacuum): from 38 s (24 atoms, 35 k-points, bands at 26 k-points) to 1.8 min (48 atoms, 20 k-points, bands at 16 k-points) on 16 vCPUs (AMD EPYC), summing to 3.5 min.", "r²SCAN+rVV10 single point with band energies (8 atoms, 108 k-points, bands at 1 k-point): 17 s on 4 vCPUs (AMD EPYC).", "HSE06 single point (8 atoms, 108 k-points): 31 s on 16 vCPUs (AMD EPYC).", "HSE06 single point, 3 runs (cell with vacuum): from 4.8 min (16 atoms, 12 k-points) to 11 min (32 atoms, 6 k-points) on 16 vCPUs (AMD EPYC), summing to 23 min.", "Together these used 12 vCPU-hours.", "These runs were for 4 cuts of its faces together."]}}